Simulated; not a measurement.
{"formula": "CaIr2O6", "space_group": "P-31m", "property": "vacancy", "of": {"defect": "O vacancy", "charge": 0}, "method": {"name": "r²SCAN supercell, relaxed in a fixed cell", "program": "dft", "known_error": "In 25 pure metals the vacancy's energy was 0.3 eV from the measured one on average and up to 1.1 eV off, and O's in twelve oxides 0.8 eV and up to 1.9; no alloy or metallic compound was checked, and of magnetic compounds only two oxides, whose O vacancies were 0.3 and 0.9 eV too high."}, "notes": ["It is in an antiferromagnetic supercell of 72 atoms that repeats every 10.3 Å.", "Only the neutral defect was calculated, though in a crystal with a gap a charged one may cost less.", "The values leave out spin–orbit coupling.", "The remaining notes are on the crystal's structure and ground state.", "The ground state's two gaps alone don't show whether spin–orbit coupling has inverted the bands.", "With spin–orbit coupling a gap in r²SCAN is usually too narrow, unless the bands are inverted, so it needn't be nearer the real one than the gap without.", "The magnetic orders were compared without spin–orbit coupling, which is strong on Ir, and can change which is lowest.", "r²SCAN can choose the wrong magnetic order, or give one to a crystal that really has none."], "caution": "Some of these results are doubtful; see the notes after them.", "values": {"formation_energy_with_its_atom_put_in_its_element_eV": 3.0, "the_same_with_no_atom_moved_eV": 3.42, "element_as": "O₂ molecules", "change_of_net_moment_muB": 2.0}, "structure": {"cell": {"a": 5.214, "c": 4.92}, "sites": [["Ca", "1a", 0, 0, 0], ["Ir", "2d", "1/3", "2/3", 0.5], ["O", "6k", 0.3651, 0, 0.2882]], "relaxed_in": "r²SCAN", "starting_structure": "a calculated one, made by putting other elements into a structure from the Materials Project or the Crystallography Open Database and relaxing it with the learned potential PET-OMat"}, "ground_state": {"method": "r²SCAN", "program": "dft", "energy_above_hull_meV_per_atom": 15, "magnetic_order": "antiferromagnetic", "kind_of_order_is_decided_in_this_method": false}, "notes_on_the_results": {"notes": ["A magnetic order or a slight distortion makes its O atoms unlike, and this is the cheapest that was calculated.", "Relaxing moves the nearest atoms: 2 Ir by 0.08 Å inwards.", "The crystal's gap in r²SCAN is 0.47 eV, and the vacancy leaves 1.0 electrons in it, about 0.2 eV above the valence band, and 1.0 empty states in it, about 0.3 eV above the valence band.", "A learned potential (PET-OMat) gave DFT its first guesses, and found no other low minimum by pushing the atoms around this vacancy. Also relaxed: another O, at the same energy (its largest move is O's 0.19 Å).", "The crystal lies above a mixture that has elemental O, so O's chemical potential in it may be above the element's, which would raise the energy by as much.", "The remaining notes are on the crystal's structure and ground state.", "Another structure of this formula, one built by analogy with a form of CaTa₂O₆, in space group Pnma, lies 11 meV per atom below the crystal.", "The magnetic order is undecided, since the states that were compared may fill their orbitals differently.", "In its magnetic order, a distortion strains the crystal by up to 1.4% and shifts atoms by up to 0.02 Å, which is averaged out in the structure that is given.", "Without a U, the gap in r²SCAN of a compound with moments on an open d shell can be several times too narrow.", "By the formula's charges, its Ir has four 5d electrons, and in an octahedron spin–orbit coupling usually leaves such an ion with no moment (J = 0). So the real crystal may well have no moments on Ir, and no order of them. In our tests K₂OsBr₆ and Ba₂YIrO₆ kept their moments even with the coupling, though both are really non-magnetic (Warzanowski et al., doi:10.1103/PhysRevB.108.125120, 2023; and Hammerath et al., arXiv:1707.06027, 2017)."]}, "run_times": {"this_property": ["The learned potential PET-OMat, relaxations of a supercell with a vacancy (71 atoms, 2 defect positions): 52 s on 16 vCPUs (Intel Xeon).", "r²SCAN relaxation in a fixed cell, 3 runs (18 k-points, spin-polarised, 6 steps): from 2.2 min (72 atoms) to 2.5 min (71 atoms) on 16 vCPUs (AMD EPYC), summing to 7.2 min.", "r²SCAN single point, 8 runs (spin-polarised): from 8 s (18 atoms, 72 k-points) to 3.7 min (71 atoms, 48 k-points) on 16 vCPUs (AMD EPYC), summing to 14 min.", "Together these used 5.9 vCPU-hours.", "Its runs, timed or not, include those on the perfect crystal, but not any shared ones behind its element's energy."]}}